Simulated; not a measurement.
{"title": "Ti dissolved in Au", "series": ["Guests in Au, on the host's site", "Ti in elemental metals, on the host's site"], "method": "Plane-wave PAW DFT in our DFT code, in a neutral periodic cell of the ideal crystal, of fixed size, at 0 K, with no zero-point energy or spin–orbit coupling. The learned potential PET-MAD-S 1.6 proposed starting structures, and gives none of the values. r²SCAN relaxed them with quicker settings: a 2×2×2 k-mesh, a smearing of 0.2 eV, coarser grids, larger cores for a host's late metals, and plane waves that fade out around 390 eV. r²SCAN's energies are single points at those structures, on a 6×6×6 mesh (interpolated from a coarser one) with that cutoff at 450 eV and a search for lower electronic and magnetic states, and are extrapolated from a smearing of 0.1 eV to none. PBEsol, RPBE and optB86b-vdW gave single points on the coarse mesh, with spin only where r²SCAN has moments and with those structures stretched to each one's own lattice, and take r²SCAN's correction for the mesh.", "definitions": "A solution energy is that of putting one guest atom in the crystal, and is positive where that costs energy. The guest comes from hexagonal close-packed Ti. A removed host atom joins the host. A relaxation volume is by how much the defect would swell a free crystal, from the cell's pressure. The strain energy is roughly what that swelling would take off the solution energy, and hasn't been taken off. A route's highest saddle includes the making of any vacancy, and so is its activation energy in equilibrium, along its easiest direction. Routes and sites that aren't listed aren't compared, and may be lower.", "known_errors": "These solution energies haven't been checked against measurements. In metals, solutes' activation energies by vacancies were on average 6% off the measured ones, and their differences 74%. That misses our mark for the differences. In tests, a final mesh 1.6 times as dense moved 9 solution energies by 0.03 eV on average (0.9% of their size, and 0.06 eV at most). Cells of twice the size moved 15 solution energies by 0.05 eV on average (1.4% of their size, and 0.19 eV at most). VASP in our DFT code's place moved 9 solution energies by 0.01 eV on average (0.3% of their size, and 0.03 eV at most).", "doubts": ["Some of these results are doubtful; see the notes after them."], "host": {"name": "Au", "structure": "face-centred cubic", "space_group": "Fm-3m (225)", "r²SCAN lattice constants, Å": [4.125, 4.125, 4.125], "r²SCAN bulk modulus, GPa": 154, "supercell": "108 sites, at least 12.37 Å from their images"}, "sites": {"on the Au site": {"solution energy, eV": {"r²SCAN": -1.05, "PBEsol": -1.35, "RPBE": -0.93, "optB86b-vdW": -1.17}, "agreement": "r²SCAN, PBEsol, RPBE and optB86b-vdW put it from -1.35 to -0.93 eV, a spread of 40% of r²SCAN's value.", "in r²SCAN": {"guest's nearest atoms' distances, Å": {"Au": [2.86, 2.86, 2.86, 2.86, 2.86, 2.86, 2.86, 2.86, 2.86, 2.86, 2.86, 2.86]}, "guest's Bader charge, e": 1.63, "guest's Bader volume, Å³": 10.0, "guest's moment, μB": 0.82, "relaxation volume, Å³": -0.8, "those distances in the perfect crystal, Å": {"Au": [2.92, 2.92, 2.92, 2.92, 2.92, 2.92, 2.92, 2.92, 2.92, 2.92, 2.92, 2.92]}, "guest's distance from the site, Å": 0.0, "largest move of a host atom, Å": 0.05, "strain energy of the fixed cell, eV": 0.0, "atoms around the guest (x y z from it, Å)": "Au 0.00 -2.02 2.02; Au 2.02 0.00 2.02; Au 0.00 2.02 2.02; Au 2.02 -2.02 0.00; Au -2.02 -2.02 0.00; Au 0.00 2.02 -2.02; Au -2.02 0.00 2.02; Au 0.00 -2.02 -2.02; Au -2.02 0.00 -2.02; Au 2.02 0.00 -2.03; Au -2.02 2.02 0.00; Au 2.03 2.02 0.00"}}}, "compared": {"each route's highest saddle over the guest on its lowest site, eV": {"by vacancies": {"r²SCAN": 1.41, "PBEsol": 1.93, "RPBE": 1.34, "optB86b-vdW": 1.81}}}, "notes_on_the_results": {"doubts": ["The guest's moment in the guest on the Au site differs between the two meshes, so the other methods' correction for the mesh is doubtful.", "The route by vacancies has doubts, which its own record lists."]}, "run_times": ["r²SCAN relaxation of the perfect supercell, in our DFT code (108 atoms): 112 s on 16 vCPUs (AMD EPYC).", "r²SCAN single points at the full cutoff, on the fine mesh with a search for lower electronic states, and on the coarse mesh, in our DFT code, 2 runs (108 atoms): 39 to 139 s each on one H100.", "single points in PBEsol, RPBE, optB86b-vdW, in our DFT code, 2 runs (108 atoms): 16 to 32 s each on one H100.", "relaxations of a reference crystal or molecule in each functional, in our DFT code, 4 runs (1 to 2 atoms): 7 to 14 s each on 8 vCPUs (AMD EPYC, Intel Xeon).", "a search for single sites' forms with the learned potential PET-MAD-S 1.6, which only proposes structures (108 atoms): 66 s on 4 vCPUs (Intel Xeon).", "r²SCAN relaxations of one site, in our DFT code (108 atoms): 730 s on 8 vCPUs (Intel Xeon)."]}